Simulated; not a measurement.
{"formula": "Sr3Hf2O7", "space_group": "Ccce", "property": "refractive index and optical absorption", "method": {"name": "r²SCAN by independent particles, moved to HSE06's gap, without excitons, local fields, phonons or spin–orbit coupling", "program": "dft", "known_error": "In our tests on 54 crystals with direct gaps over 1.2 eV, it missed the refractive index measured below the gap by 3% on average, while Abbe numbers were about a quarter too high, and absorption near the edge was often only half the measured."}, "notes": ["Coordinates of k are in the reciprocal axes of the conventional cell.", "The remaining notes are on the crystal's structure and ground state.", "The gap in r²SCAN is typically 20 to 30% too narrow, by our tests."], "values": {"refractive_index_at_long_wavelengths": 1.93, "electronic_permittivity": 3.71, "refractive_index_at_589_nm": 1.96, "refractive_index_at_589_nm_by_polarisation": {"along a": 1.95, "along b": 1.98, "along c": 1.95}, "birefringence_at_long_wavelengths": 0.027, "birefringence_at_589_nm": 0.028, "abbe_number": 42, "onset_of_direct_absorption_at_1_per_μm_eV": 5.79, "onset_above_band_gap_eV": 0.09, "onset_of_direct_absorption_at_10_per_μm_eV": 6.14, "direct_absorption_at_589_nm_per_μm": 0, "efficiency_of_an_ideal_solar_cell_0.5_μm_thick_by_direct_absorption_percent": 0.0}, "structure": {"origin_choice": 2, "cell": {"a": 5.729, "b": 21.286, "c": 5.728}, "sites": [["Sr", "4a", 0, 0.25, 0.25], ["Sr", "8f", 0, 0.0615, 0.25], ["Hf", "8f", 0, 0.6516, 0.25], ["O", "4b", 0, 0.25, 0.75], ["O", "8f", 0, 0.5537, 0.25], ["O", "16i", 0.1992, 0.1532, 0.0507]], "relaxed_in": "r²SCAN", "starting_structure": "a calculated one from the Materials Project"}, "ground_state": {"method": "r²SCAN", "program": "dft", "energy_above_hull_meV_per_atom": 11, "magnetic_order": "none"}, "notes_on_the_results": {"notes": ["Every transition is moved up by 0.91 eV, which makes the least direct gap 5.73 eV, as in HSE06. The band gap in HSE06 is 5.69 eV, and without phonons nothing is absorbed between the two.", "The transition across r²SCAN's least direct gap, at a point near k = (0, 0, 0.11), is weak: its Kane energy 2|p|²/m is 0.38 eV, as a mean over polarisations (1.1 along a, 0.00 along b and 0.00 along c). The first transition at that point whose mean Kane energy is 1 eV or more lies 0.18 eV higher.", "The polarisations' onsets lie close together: their spread, from where one reaches 1 per μm to where all do, is 0.08 eV.", "Up to 13 eV, the mean ε₂, smoothed, has peaks of 4.9 at 8.5 eV and 4.1 at 11.7 eV.", "The onsets share the error of HSE06's gap. In our tests on crystals other than halides to which it gave 4 to 6 eV, HSE06 missed 14 measured band gaps by 0.4 eV on average, nearly always too narrow, and 28 edges of absorption by as much, either way."]}, "run_times": {"this_property": ["HSE06 single point with band energies (24 atoms, 20 k-points, bands at 3 k-points): 29 s on 16 vCPUs (AMD EPYC).", "r²SCAN single point with independent-particle optics, 2 runs (24 atoms, 48 k-points): 58 s (1 k-point for the optics, 97 empty bands) and 22 min (124 empty bands) on 4 vCPUs (Intel Xeon).", "Together these used 98 vCPU-minutes."]}}